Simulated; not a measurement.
{"formula": "LaO(O2)", "space_group": "Cmcm", "property": "relaxed structure and formation energy", "method": {"name": "r²SCAN", "program": "dft", "known_error": "On oxides and halides in our tests, it missed measured formation enthalpies by 0.07 eV per atom and volumes by 1% on average. Its competing phases and elements may have used any of our builds. Put on one zero, their energies agreed within 0.13 meV per atom in nine of ten, but about one magnetic run in fifty ended in another state."}, "notes": ["The hull is built from a list of measured and predicted phases of these elements, in the same method. Most of those were relaxed by a learned potential and then loosely by DFT, which in a few left the potential's cell as it was.", "A label such as O1 counts that element's sites, in the structure's order.", "The formation energy is relative to double hcp La and O₂ molecules.", "Its gap is called direct or indirect in the zone of the magnetic cell, which is twice as large as the crystal's primitive cell and folds its bands.", "Where the moments lie on non-metals, the gap in r²SCAN can be far narrower than a hybrid functional's.", "r²SCAN can choose the wrong magnetic order, or give one to a crystal that really has none."], "caution": "Some of these results are doubtful; see the notes after them.", "values": {"formation_energy_eV_per_atom": -2.303, "energy_above_hull_meV_per_atom": 59, "cohesive_energy_eV_per_atom": 5.42, "band_gap_eV": 0.81, "gap_is_direct": false, "least_direct_gap_eV": 0.87, "density_g_per_cm3": 5.76, "volume_Å3_per_atom": 13.46, "magnetic_order": "antiferromagnetic", "kind_of_order_is_decided_in_this_method": false, "net_moment_μB_per_formula_unit": 0.0, "dimensions_of_bonding": 3, "is_polar": false, "nearest_neighbours_Å": {"O–O": 1.32, "La–O": 2.33}, "neighbours": {"La": "10 O (4 at 2.33 to 2.45 and 6 at 2.76 to 3.06 Å) [4 more O at 3.61 Å]", "O1": "4 La (2 at 2.33 and 2 at 2.45 Å)", "O2": "1 O at 1.32 Å and 3 La (2 at 2.76 and 1 at 3.06 Å)"}, "shortest_distances_of_other_pairs_Å": {"La–La": 3.81}, "lowest_mixture_of_other_formulas": [{"formula": "La2O2(O2)", "space_group": "C2/m", "share_of_atoms": 0.75, "formation_energy_eV_per_atom": -3.141, "structure_is_by_analogy": true}, {"formula": "O2", "space_group": "C2/m", "share_of_atoms": 0.25, "formation_energy_eV_per_atom": -0.028, "structure_is_from": "the Materials Project"}], "energy_above_that_mixture_meV_per_atom": 59}, "structure": {"cell": {"a": 4.089, "b": 12.915, "c": 4.079}, "sites": [["La", "4c", 0, 0.1538, 0.25], ["O", "4c", 0, 0.741, 0.25], ["O", "8g", 0.1614, 0.4429, 0.25]], "relaxed_in": "r²SCAN", "before_relaxation": {"source": "a calculated one from the Alexandria database", "space_group": "P2_1/m", "cell": {"a": 4.127, "b": 4.06, "c": 6.849, "beta": 105.16}, "sites": [["La", "2e", 0.1727, 0.25, 0.3121], ["O", "2e", 0.2558, 0.25, 0.8942], ["O", "2e", 0.5674, 0.25, 0.8694], ["O", "2e", 0.7446, 0.25, 0.4828]]}}, "notes_on_the_results": {"notes": ["DFT reaches this structure both by itself and after a learned potential has taken the relaxation's first steps. No distortion of lower symmetry was looked for, except any that an order of spins or orbitals brings, so the crystal may be unstable against one.", "The crystal's relaxation began in space group P2_1/m with 8 atoms in the primitive cell, and ended within 0.03 Å of the higher symmetry of space group Cmcm.", "Through its 10 O, La shares faces with 4 La, edges with 4 La, and corners with 2 La.", "Another structure of this formula, one from the Materials Project in space group Cmcm too but with its atoms arranged differently, lies 546 meV per atom above the crystal.", "The magnetic order is undecided, since the lowest states are too close to rank with confidence.", "The gap depends on the order: in r²SCAN and on the same k-points, another state, with a net moment of 1.0 μB per formula unit, has a gap that is 0.27 eV narrower."]}, "run_times": {"relaxation_and_ground_state": ["The learned potential PET-MAD, first guess at the structure, which DFT may not use (8 atoms): 14 s on 4 vCPUs (Intel Xeon).", "r²SCAN single point, 12 runs: from 5 s (8 atoms, 90 k-points, spin-polarised) to 41 s (8 atoms, 384 k-points, spin-polarised) on 4 vCPUs, summing to 2.9 min.", "r²SCAN single point, 5 runs (spin-polarised): from 4 s (16 atoms, 48 k-points, light settings) to 12 s (16 atoms, 200 k-points) on 16 vCPUs, summing to 34 s.", "r²SCAN relaxation, 4 runs (8 atoms): from 10 s (90 k-points, spin-polarised, 6 steps) to 85 s (200 k-points, spin-polarised, 6 steps) on 4 vCPUs, summing to 2.6 min.", "r²SCAN relaxation, 3 runs (spin-polarised): from 3 s (8 atoms, 324 k-points, 2 steps) to 5 s (8 atoms, 200 k-points, 9 steps) on one H100 GPU, summing to 11 s.", "r²SCAN relaxation, 2 runs (8 atoms): 6 s (400 k-points, spin-polarised, 2 steps) and 20 s (324 k-points, 7 steps) on 16 vCPUs.", "r²SCAN single point with band energies (16 atoms, 200 k-points, bands at 193 k-points, spin-polarised): 27 s on 16 vCPUs (Intel Xeon).", "r²SCAN single point with band energies (16 atoms, 200 k-points, bands at 30 k-points, spin-polarised): 41 s on 4 vCPUs (Intel Xeon Platinum 8375C).", "Together these used 49 vCPU-minutes and 11 s of an H100."]}}